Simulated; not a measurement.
{"formula": "Al2Sn(BO3)2F2", "space_group": "I4_1/amd", "property": "point defect", "of": {"defect": "O vacancy", "site": ["O", "32i", 0.0957, 0.1276, 0.72]}, "method": {"name": "r²SCAN supercell at one k-point, searched from several starting structures in PBEsol, corrected for its size, and set against HSE06's band edges", "program": "VASP 6.6.1, with our DFT code for the band edges and the permittivity, and pydefect 0.10.1 for the correction", "known_error": "Seven anion vacancies' levels were 0.6 eV from measured ones on average; formation energies were 0.5 eV off for Schottky and Frenkel pairs, nearly all in halides, and a like calculation of neutral oxygen vacancies was 0.8 eV off."}, "notes": ["The band edges are HSE06's, by our DFT code, 5.3 eV apart. Aligned by the mean electrostatic potential, HSE06's valence-band top lies 0.44 eV below r²SCAN's, and its conduction-band bottom 0.20 eV above r²SCAN's, whose gap is 4.68 eV with the supercell's settings. These values leave out spin–orbit coupling, which narrows the ground state's gap by 0.02 eV. Unless it is said below, a deep level stays put while those edges move, so its depth changes by that edge's shift.", "Only the nearest neighbours are listed, so longer bonds may be left out.", "The remaining notes are on the crystal's structure and ground state.", "The gap in r²SCAN is typically 20 to 30% too narrow, by our tests."], "caution": "Some of these results are doubtful; see the notes after them.", "values": {"stable_charges": null, "transition_levels": null, "formation_energy_with_fermi_level_at_valence_band_top_eV": null, "formation_energy_with_fermi_level_in_mid_gap_eV": null}, "structure": {"origin_choice": 2, "cell": {"a": 11.868, "c": 10.301}, "sites": [["Al", "16f", 0.1229, 0, 0], ["Sn", "8e", 0, 0.25, 0.1565], ["B", "16h", 0, 0.0851, 0.7761], ["O", "16h", 0, 0.0138, 0.8801], ["O", "32i", 0.0957, 0.1276, 0.72], ["F", "16g", 0.2294, 0.4794, 0.875]], "relaxed_in": "r²SCAN", "starting_structure": "a measured one from the Crystallography Open Database"}, "ground_state": {"method": "r²SCAN", "program": "our DFT code", "energy_above_hull_meV_per_atom": 0, "magnetic_order": "none"}, "notes_on_the_results": {"notes": ["Charges from +2 to −4 were calculated, in a supercell of 52 atoms whose images lie 9.8 Å apart. There, at one mean-value k-point, away from Γ, VASP relaxed 15 defect structures with PBEsol, and then, with r²SCAN, the best at each charge that the defect held. A relaxation stops, often at its first step in the second functional, once it is predicted to gain under 4 meV more in the first or 8 meV in the second, and that gain is counted. One that runs out of steps may have up to 50 meV left. The size correction (after Kumagai and Oba) uses a static permittivity of 4.4 to 6.1 by axis. Of two sites it is on the one that is lowest at a charge of +2, by 0.50 eV in PBEsol. Its other charges were started only there, and on another site its levels may differ.", "The defect's levels aren't settled, since at a charge of −4 the whole cell rearranged. Started from the same rearrangement, the perfect supercell gains nothing that matters in PBEsol, so the rearrangement is the defect's own, and reaches too far for this cell.", "The study goes on without counting those runs of the defect, so none of the numbers below is settled. That leaves no calculated state at a charge of −4, though one there may be stable. It may lie far lower, so any formation energy below may be far too high, and any charge beyond those that were calculated is a guess. As the Fermi level rises through the gap, the defect's charge goes from +2 to +1, then 0, then −1. (+2/+1) lies 1.89 eV above the valence-band top and 3.45 eV below the conduction-band bottom. (+1/0) lies 2.18 eV above the valence-band top and 3.15 eV below the conduction-band bottom. (0/−1) lies 4.80 eV above the valence-band top and 0.53 eV below the conduction-band bottom.", "At a charge of +2, its nearest B (at first 1.37 Å away) moves about 0.45 Å outwards. At a charge of +1, with one unpaired electron and 59% of the atoms' spin on one B, its nearest B (at first 1.37 Å away) moves by under 0.05 Å on average. At a charge of 0, its nearest B (at first 1.37 Å away) moves about 0.05 Å inwards. At a charge of −1, with one unpaired electron and 70% of the atoms' spin on one Sn, one Sn atom nearby moves 2.2 Å, and then has 1 B at 2.25 Å and 1 O at 2.39 Å.", "Formation energy, not settled: 3.53 eV with the Fermi level in mid-gap (−0.53 eV at the valence-band top and 3.00 eV at the conduction-band bottom), under the conditions of growth that favour the defect most, with a chemical potential, counted from the element at 0 K, of −2.98 eV for O, in equilibrium with elemental Sn, solid AlF₃ from the Materials Project, solid Al₆(BO₃)₅F₃ from the Materials Project and solid B₂O₃ from the Materials Project. Under the conditions that favour it least, it costs 0.35 eV more. Where the energy is below zero, the defect would form until it had moved the Fermi level.", "At a charge of +1 the defect can capture an electron from the conduction-band bottom, which frees 3.15 eV. Its luminescence isn't settled, since its levels aren't, so these numbers are only for information. The atoms then move, by 6.7 amu^½ Å in mass-weighted distance, and give 1.87 eV to phonons, so the emission peaks at 1.28 eV. Of that relaxation, 0.47 eV is the correction for the cell's size, mostly for the ions' polarisation beyond it. The motion and its forces are only those within the cell. By the forces that set off that motion, the phonons' mean energy is 69 meV, and so the Huang–Rhys factor is 27. That makes the band 0.84 eV wide at half its height in the cold, and 0.90 eV at 300 K. The two states' parabolas cross 0.22 eV up, which is the classical barrier to capture without light. Any error in HSE06's gap passes into these energies.", "At a charge of −4 at least one starting structure didn't settle, or rearranged the whole cell, and is left out.", "These further numbers aren't settled. A state at a charge of −4 isn't counted, since the whole cell rearranged. If it is counted, then by r²SCAN's own states, at +2, +1, 0, −1, −2, −3 and −4, (0/−4) lies 0.58 eV below the conduction-band bottom."]}, "run_times": {"this_property": ["Our DFT code, r²SCAN single point (52 atoms, 3×3×3 k-mesh): 24 s on 4 vCPUs (AMD EPYC).", "Our DFT code, HSE06 single point (52 atoms, 2×2×2 k-mesh): 1.7 min on 16 vCPUs (AMD EPYC).", "Our DFT code, r²SCAN single point with band energies (52 atoms, 3×3×3 k-mesh, bands at 4 k-points): 11 s on 16 vCPUs (AMD EPYC).", "Our DFT code, r²SCAN DFPT Γ-point phonons, permittivity and Born charges with their ground state (52 atoms, 3×3×3 k-mesh, further k-points of its own for the field's response): 2.6 min on 16 vCPUs (AMD EPYC).", "pydefect, finite-size charge corrections, 20 runs: 2 to 3 s each on 4 vCPUs (AMD EPYC), summing to 46 s.", "Its runs, timed or not, include those on the perfect crystal, and any on an element, but not those behind its hull of competing phases."]}}